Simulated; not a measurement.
{"formula": "Y3C2", "space_group": "P-3m1", "property": "relaxed structure and formation energy", "method": {"name": "r²SCAN+rVV10", "program": "dft", "known_error": "On layered crystals in our tests, it missed measured formation enthalpies by 0.08 eV per atom and volumes by 1.9% on average. Its competing phases and elements may have used any of our builds. Put on one zero, their energies agreed within 0.13 meV per atom in nine of ten, but about one magnetic run in fifty ended in another state."}, "notes": ["A learned potential took the relaxation's first steps, and DFT finished it. No distortion of lower symmetry was looked for, except any that an order of spins or orbitals brings, so the crystal may be unstable against one.", "In our tests the cohesive energies of 22 transition metals missed by 0.4 eV per atom on average, and a compound carries its elements' errors in proportion.", "A label such as Y1 counts that element's sites, in the structure's order."], "caution": "Some of these results are doubtful; see the notes after them.", "values": {"formation_energy_eV_per_atom": -0.443, "cohesive_energy_eV_per_atom": 6.13, "band_gap_eV": 0.0, "states_at_fermi_level_per_eV_per_atom": 0.13, "unenhanced_sommerfeld_coefficient_mJ_per_K2_per_mol_of_atoms": 0.31, "density_g_per_cm3": 4.64, "volume_Å3_per_atom": 20.8, "magnetic_order": "antiferromagnetic", "kind_of_order_is_decided_in_this_method": true, "net_moment_μB_per_formula_unit": 0.0, "dimensions_of_bonding": 2, "is_polar": false, "nearest_neighbours_Å": {"Y–C": 2.39}, "neighbours": {"Y1": "6 C at 2.63 Å and 12 Y (6 at 3.44 and 6 at 3.64 Å) [YC₆ octahedron]", "Y2": "3 C at 2.39 Å and 9 Y (3 at 3.44 and 6 at 3.64 Å)", "C": "6 Y (3 at 2.39 and 3 at 2.63 Å)"}, "energy_above_hull_meV_per_atom": null}, "structure": {"cell": {"a": 3.635, "c": 9.087}, "sites": [["Y", "1a", 0, 0, 0], ["Y", "2d", "1/3", "2/3", 0.2999], ["C", "2d", "1/3", "2/3", 0.8254]], "relaxed_in": "r²SCAN+rVV10", "before_relaxation": {"source": "a calculated one from the Alexandria database", "space_group": "P-3m1", "cell": {"a": 3.638, "c": 9.271}, "sites": [["Y", "1a", 0, 0, 0], ["Y", "2d", "1/3", "2/3", 0.2958], ["C", "2d", "1/3", "2/3", 0.8275]]}}, "notes_on_the_results": {"notes": ["The energy above the hull has no value, since the competing phases weren't searched for spins that no one atom holds, which could lower them too. Nor were the elements, so the formation energy may be too low.", "The states at the Fermi level are averaged over about 0.1 eV. Its bands overlap so little that this average may be what gives it most of them, so they and the Sommerfeld coefficient are only rough.", "Through its 6 C, Y1 shares edges with 12 Y, and corners with 6 Y (Y–C–Y 171°). Through its 3 C, Y2 shares edges with 3 Y, and corners with 9 Y (Y–C–Y 99 to 171°).", "The strongest bonds, judged by their lengths, form layers, and the shortest contact between those is Y–Y at 4.20 Å.", "The formation energy is relative to hcp Y (ferromagnetic in r²SCAN+rVV10, unlike the real metal; the moments lower that metal by about 40 meV per Y atom) and graphite.", "The spin density's absolute value adds up to 0.61 μB per formula unit, and the moments within atomic spheres, without their signs, to 0.06. Before it's relaxed, this state lies 7.1 meV per atom below the one without spin. DFT often gives a metal weak moments that the real one lacks, so this one's may not be real.", "In its magnetic order, a distortion strains the crystal by up to 0.6% and shifts atoms by up to 0.03 Å, which is averaged out in the structure that is given.", "It has no gap, as the valence and conduction bands overlap, by at least 0.17 eV.", "Another pattern of the spins is too close in energy to rank, so the pattern is in doubt, and with it the bands near the Fermi level."]}, "run_times": {"relaxation_and_ground_state": ["The learned potential PET-MAD, first guess at the structure, which DFT may not use (5 atoms): 12 s on 4 vCPUs (Intel Xeon).", "r²SCAN+rVV10 single point, 24 runs: from 4 s (5 atoms, 400 k-points, spin-polarised, light settings) to 2.2 min (10 atoms, 576 k-points, spin-polarised) on 4 vCPUs, summing to 7.5 min.", "r²SCAN+rVV10 relaxation, 5 runs: from 14 s (5 atoms, 400 k-points, spin-polarised, 6 steps) to 43 s (10 atoms, 160 k-points, spin-polarised, 6 steps) on 4 vCPUs, summing to 1.9 min.", "r²SCAN+rVV10 single point with band energies (10 atoms, 576 k-points, bands at 304 k-points, spin-polarised): 82 s on 16 vCPUs (Intel Xeon).", "r²SCAN+rVV10 single point with band energies (10 atoms, 576 k-points, bands at 32 k-points, spin-polarised): 77 s on 4 vCPUs (Intel Xeon).", "Together these used 66 vCPU-minutes."]}}